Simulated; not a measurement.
{"title": "Ga(CH₃)₃(g) → Ga(CH₃)₂* + CH₃*, at the two atoms of one dimer (bare Ge and bare Ge) on otherwise H-covered Si(001)-2×1", "sort": "dissociative adsorption", "process": "epitaxy on Si from the vapour, or its doping, pretreatment or contamination", "equation": "Ga(CH₃)₃(g) → Ga(CH₃)₂* + CH₃*", "surface": "H-covered Si(001)-2×1: rows of dimers, eight to a cell. Each dangling bond bears H, except at the reacting site. The site is the two atoms of one dimer (Ge and Ge), which are bare. What it costs to uncover a site isn't counted. In the equation, * marks a group on the surface.", "molecules": ["trimethylgallium"], "series": [{"series": "dissociative adsorption, as the reaction changes (crystal: Si; face: (001)-2×1; cover of the other sites: H; at the two atoms of one dimer (bare Ge and bare Ge))", "what_changes": "the reaction", "here": "Ga(CH₃)₃(g) → Ga(CH₃)₂* + CH₃*"}, {"series": "dissociative adsorption, as the site's atoms change (reaction: Ga(CH₃)₃(g) → Ga(CH₃)₂* + CH₃*; crystal: Si; face: (001)-2×1; cover of the other sites: H; site: the two atoms of one dimer)", "what_changes": "the site's atoms", "here": "at the two atoms of one dimer (bare Ge and bare Ge)"}, {"series": "dissociative adsorption, as the site changes (reaction: Ga(CH₃)₃(g) → Ga(CH₃)₂* + CH₃*; crystal: Si; face: (001)-2×1; cover of the other sites: H; site's atoms: Ge and Ge)", "what_changes": "the site", "here": "at the two atoms of one dimer (bare Ge and bare Ge)"}], "method": {"slab": "The slab has 7 atomic layers, and was built at the bulk's r²SCAN+rVV10 lattice constants. Its lowest two layers are held, as is the underside's ending of H. The top's reconstruction and cover were chosen, and weren't tested against others. For this record DFT relaxed all but the 64 held atoms of the slab's 158 (Ge₂Si₁₁₀H₄₆), in a periodic cell of 15.37 by 15.37 Å at 90° (2.36 nm²) that is 27.5 Å high.", "dft": "Plane-wave PAW DFT in our DFT code, with a cutoff of 510 eV (around which the plane waves fade out), the single k-point (0.25, 0.25), Gaussian smearing of 0.02 eV and a dipole correction. Each gas is one molecule in a box, at the same cutoff. Structures were converged on r²SCAN+rVV10's own forces, to 0.03 eV/Å unless a doubt says otherwise, by our optimiser, in which a learned potential only chooses the next point. Each energy is then a single point with a search for lower electronic states, magnetic ones included. The values in HSE06-D3(BJ), rev-vdW-DF2 and RPBE are such single points on r²SCAN+rVV10's structures, and not those methods' own minima or saddles. RPBE has no dispersion term, so can put a state that dispersion binds, as it does a large adsorbed molecule, far too high.", "search": "Paths were searched with the potential PET-MAD (PET-MAD-S 1.6, learned from r²SCAN without spin), with D3(BJ) added. From 2 choices of reacting atoms it relaxed 104 poses with the bonds half made, tried to climb from 10 of them to saddles, and drove the bonds from 10 other starts, and found 9 paths, repeats included. One of the lowest paths was then tried in DFT. A lower path, or another reaction altogether, may exist. Any barrier between the gas and the path's start wasn't searched for in DFT.", "clusters": "A value “on a cluster” is the slab's in HSE06-D3(BJ), plus the named method's less HSE06-D3(BJ)'s on C3H21GaGe2Si7, which is cut from each structure around the reacting atoms, with H on its 12 cut bonds. A gas is its own cluster. Those runs are our DFT code's, all-electron and scalar-relativistic, with the functionals in x2c-TZVPPall with added diffuse functions, and with no counterpoise correction. Whatever the cluster leaves out, such as most of a molecule's binding by dispersion, stays the hybrid's. As a test of the cut, the change from r²SCAN+rVV10 to HSE06-D3(BJ) in the reaction energy differs by 0.07 eV between cluster and slab, or 3% of that value.", "zero_point_terms": "They are harmonic, from the vibrations of 19 atoms at and around the reacting bonds, with all the others held. Each is for r²SCAN+rVV10's own states, and needn't suit a method whose value is between others."}, "known_errors": ["This sort of step missed our check against measurements. Against 3 measured activation energies of hydrides' and HCl's sticking on Si(001) and Ge(001), with zero-point terms added and the lowest of our mechanisms for each, r²SCAN+rVV10 was off by 0.33 eV on average (98% of their mean size), and too low in each. On the same structures the error was 0.26 eV (77%) in HSE06-D3(BJ), 0.21 eV (62%) in rev-vdW-DF2, 0.19 eV (57%) in RPBE. An apparent activation energy of sticking is only a rough measure of the saddle's energy from the gas.", "In 94 random steps of this kind, a second search with two to four times the tries found a path more than 0.1 eV lower, or one with no barrier, in 6, where barriers averaged 1.0 eV. Six slower ones hadn't ended, and neither search can find a mechanism that wasn't among its routes.", "On our structures, mostly of non-metals, VASP's single points repeated 133 of r²SCAN+rVV10's barriers to 0.008 eV on average (1% of their mean size), and 159 reaction energies to 0.012 eV (1%). A finer k-mesh moved such values by under 0.01 eV on average (under 1%), and by 0.17 eV at most.", "Energies are electronic ones, extrapolated to no smearing, with no zero-point, thermal or entropy terms and no spin–orbit coupling. They hold for this slab and coverage, and the slab's size wasn't varied for this case."], "reacting_bonds": {"site_and_mechanism": "Ga(CH₃)₂ goes to a surface Ge atom and CH₃ to the other", "bonds_to_form": ["Ga159–Ge12", "C160–Ge11"], "bonds_to_break": ["Ga159–C160"]}, "outcome": "No barrier was found along this path. DFT followed it downhill to the reacted state. It starts 0.34 eV below the reactants apart, with the gas's nearest atom 2.9 Å from one of the surface's. The gas can also stay whole, as the adsorbed complex, and the barrier from that is unknown.", "values": [{"quantity": "barrier from the path's start to its end", "definition": "No saddle was found, in r²SCAN+rVV10. The other methods didn't test that.", "eV": {"r²SCAN+rVV10": 0.0}}, {"quantity": "adsorption energy", "definition": "The energy of the adsorbed complex less that of the reactants apart. It's negative where the gas binds, before it reacts. Only places near the reacting sites were searched.", "eV": {"r²SCAN+rVV10": -0.69, "HSE06-D3(BJ)": -0.77, "rev-vdW-DF2": -0.59, "RPBE": 0.07, "ωB97M-V on a cluster": -0.7}, "agreement": "The slab's 3 methods with dispersion agree on the sign, and span 0.18 eV, or 26% of r²SCAN+rVV10's value. RPBE, without dispersion, has the opposite sign to r²SCAN+rVV10.", "zero_point_term_to_add_eV": {"r²SCAN+rVV10": 0.03}}, {"quantity": "reaction energy", "definition": "The energy of the path's end less that of the reactants apart. It's negative where the step releases energy. The product is the minimum in which this path ends, and may not be the lowest.", "eV": {"r²SCAN+rVV10": -2.31, "HSE06-D3(BJ)": -2.46, "rev-vdW-DF2": -2.03, "RPBE": -1.34, "ωB97M-V on a cluster": -2.4}, "agreement": "The slab's 3 methods with dispersion agree on the sign, and span 0.43 eV, or 19% of r²SCAN+rVV10's value. RPBE, without dispersion, has the same sign as r²SCAN+rVV10.", "zero_point_term_to_add_eV": {"r²SCAN+rVV10": 0.08}}], "states": {"about": "All of these are r²SCAN+rVV10's, unless a key names another method. An atom's number is its place in the cell, and a bonded neighbour is any atom within about 1.3 times the sum of the covalent radii, which at a saddle can be a mere contact. Energies count from the surface before the step, with any arriving gas far away. Bader's charges are left out where their basins were doubtful, and on a slab with covalent bonds between like atoms, where their signs can mislead. Löwdin's are on another scale, and are too positive by the electrons that their orbitals miss, as their mean shows. A slab's gap and edges are those of the whole thin slab at its k-points, surface states and underside included, so they aren't the material's own. Those points omit Γ, so they can overstate even the slab's gap, and serve only to compare states. Where a molecule has no bound empty level, its LUMO is a state of its box. The dipole is the whole cell's, and is positive where its positive end is on top.", "in_order": [{"state": "the surface before the step", "is": "a minimum", "bonded_neighbours_Å": {"Ge11": "Si23 2.38, Si27 2.38, Ge12 2.48", "Ge12": "Si24 2.47, Si28 2.47, Ge11 2.48"}, "loewdin_charges_e": {"Ge11": 0.19, "Ge12": -0.16, "mean of all atoms": 0.04}, "gap_eV": {"r²SCAN+rVV10": 1.22, "HSE06-D3(BJ)": 1.64}, "band_edges_from_the_vacuum_eV": {"r²SCAN+rVV10": {"highest_filled": -5.28, "lowest_empty": -4.06}, "HSE06-D3(BJ)": {"highest_filled": -5.48, "lowest_empty": -3.83}}, "dipole_e_Å": 0.16}, {"state": "the arriving gas", "is": "a molecule of GaC₃H₉", "lengths_Å": {"Ga159–C160": 1.96}, "bonded_neighbours_Å": {"Ga159": "C164 1.96, C160 1.96, C168 1.96", "C160": "H162 1.09, H163 1.09, H161 1.09, Ga159 1.96"}, "loewdin_charges_e": {"Ga159": 0.96, "C160": -0.8, "mean of all atoms": 0.03}, "homo_lumo_gap_eV": {"r²SCAN+rVV10": 5.45, "HSE06-D3(BJ)": 6.18}}, {"state": "the adsorbed complex", "is": "a minimum off the path, the lowest that was found with the gas whole, which may lie at another site", "energy_eV": -0.69, "lengths_Å": {"Ga159–C160": 1.99, "Ga159–Ge12": 2.66, "C164–Ge12": 3.48}, "bonded_neighbours_Å": {"Ge12": "Si28 2.43, Si24 2.44, Ge11 2.48, Ga159 2.66", "Ga159": "C168 1.98, C160 1.99, C164 1.99, Ge12 2.66", "C160": "H163 1.09, H162 1.09, H161 1.09, Ga159 1.99", "C164": "H167 1.09, H165 1.09, H166 1.09, Ga159 1.99"}, "loewdin_charges_e": {"Ge12": -0.07, "Ga159": 0.69, "C160": -0.77, "C164": -0.77, "mean of all atoms": 0.04}, "gap_eV": {"r²SCAN+rVV10": 1.16, "HSE06-D3(BJ)": 1.61}, "dipole_e_Å": -0.23}, {"state": "the path's start", "is": "no minimum, but the point from which DFT's free relaxation began, as the potential's search placed it", "energy_eV": -0.34, "lengths_Å": {"Ga159–Ge12": 4.08, "C160–Ge11": 3.78, "Ga159–C160": 1.97}}, {"state": "the path's end", "is": "a minimum", "energy_eV": -2.31, "lengths_Å": {"Ga159–Ge12": 2.43, "C160–Ge11": 1.97, "Ga159–C160": 4.4}, "bonded_neighbours_Å": {"Ge11": "C160 1.97, Si27 2.40, Si23 2.40, Ge12 2.51", "Ge12": "Si24 2.40, Si28 2.40, Ga159 2.43, Ge11 2.51", "Ga159": "C164 1.96, C168 1.96, Ge12 2.43", "C160": "H161 1.09, H163 1.09, H162 1.09, Ge11 1.97"}, "loewdin_charges_e": {"Ge11": 0.26, "Ge12": -0.16, "Ga159": 0.71, "C160": -0.67, "mean of all atoms": 0.04}, "gap_eV": {"r²SCAN+rVV10": 1.98, "HSE06-D3(BJ)": 2.43}, "dipole_e_Å": 0.51}]}, "structures": {"about": "Positions in Å of the reacting groups and the atoms that hold them, with the vacuum along +z. The slab is periodic in its plane, so two bonded atoms may be printed a cell apart. The minima and saddles are r²SCAN+rVV10's.", "the path's start": "Ge11 8.71 7.69 14.68; Ge12 11.08 7.69 15.42; Si23 7.77 5.70 13.76; Si24 11.42 5.82 13.83; Si27 7.77 9.67 13.76; Si28 11.42 9.55 13.83; Ga159 9.06 7.57 18.97; C160 7.26 7.59 18.17; H161 6.57 7.56 19.02; H162 7.04 8.49 17.60; H163 7.04 6.71 17.56; C164 9.89 9.26 19.52; H165 9.62 9.43 20.57; H166 10.97 9.23 19.46; H167 9.52 10.11 18.95; C168 9.84 5.84 19.48; H169 10.39 5.41 18.64; H170 10.54 5.94 20.31; H171 9.06 5.13 19.76", "the path's end": "Ge11 8.38 7.69 15.06; Ge12 10.89 7.68 15.10; Si23 7.80 5.75 13.77; Si24 11.42 5.76 13.76; Si27 7.80 9.63 13.77; Si28 11.42 9.61 13.77; Ga159 12.00 7.69 17.27; C160 7.61 7.69 16.88; H161 7.97 8.57 17.43; H162 6.53 7.73 16.81; H163 7.91 6.79 17.41; C164 11.74 9.20 18.48; H165 11.79 8.89 19.52; H166 12.55 9.92 18.31; H167 10.80 9.73 18.30; C168 13.17 6.18 17.70; H169 13.53 5.67 16.81; H170 14.01 6.50 18.31; H171 12.59 5.45 18.29"}, "run_times": ["relaxations with the learned potential PET-MAD and D3(BJ) (158 atoms): 49 s on 8 vCPUs (AMD EPYC).", "search for the step's paths with the learned potential PET-MAD and D3(BJ) (171 atoms): 2,162 s on 16 vCPUs (Intel Xeon).", "r²SCAN+rVV10 relaxation in our DFT code, with the learned potential PET-MAD choosing the steps, 3 runs (158 to 171 atoms): 65 to 192 s each on 16 vCPUs (AMD EPYC).", "r²SCAN+rVV10 single point in our DFT code, with a search for lower electronic states, 5 runs (158 to 171 atoms): 97 to 178 s each on 16 vCPUs (AMD EPYC).", "r²SCAN+rVV10 relaxation of a molecule in our DFT code, with the learned potential PET-MAD choosing the steps (13 atoms): 19 s on 8 vCPUs (AMD EPYC).", "r²SCAN+rVV10 single point of a molecule in our DFT code, with a search for lower electronic states (13 atoms): 30 s on 8 vCPUs (AMD EPYC).", "r²SCAN+rVV10 search for saddles and their ends in our DFT code, with the learned potential PET-MAD choosing the steps (171 atoms): 605 s on 16 vCPUs (AMD EPYC).", "rev-vdW-DF2 single point of a molecule in our DFT code, with a search for lower electronic states (13 atoms): 15 s on 8 vCPUs (AMD EPYC).", "RPBE single point of a molecule in our DFT code, with a search for lower electronic states (13 atoms): 14 s on 8 vCPUs (AMD EPYC).", "HSE06-D3(BJ) single point of a molecule in our DFT code, with a search for lower electronic states (13 atoms): 25 s on 8 vCPUs (AMD EPYC).", "rev-vdW-DF2 single point in our DFT code, with a search for lower electronic states (158 atoms): 64 s on 16 vCPUs (AMD EPYC).", "RPBE single point in our DFT code, with a search for lower electronic states (158 atoms): 59 s on 16 vCPUs (AMD EPYC).", "HSE06-D3(BJ) single point in our DFT code, with a search for lower electronic states (158 atoms): 24 s on one H200.", "rev-vdW-DF2 single points on 2 structures in our DFT code, with a search for lower electronic states (171 atoms): 242 s on 16 vCPUs (AMD EPYC).", "RPBE single points on 2 structures in our DFT code, with a search for lower electronic states (171 atoms): 192 s on 16 vCPUs (AMD EPYC).", "HSE06-D3(BJ) single points on 2 structures in our DFT code, with a search for lower electronic states (171 atoms): 53 s on one H100.", "r²SCAN+rVV10 force constants by finite differences in our DFT code, 3 runs (158 to 171 atoms): 391 to 2,143 s each on 16 vCPUs (AMD EPYC).", "r²SCAN+rVV10 force constants by finite differences in our DFT code (13 atoms): 217 s on 8 vCPUs (AMD EPYC).", "single points of a molecule or a capped cluster in HSE06-D3(BJ), ωB97M-V, r²SCAN+rVV10, in a triple-zeta basis, in our DFT code, 4 runs (13 to 34 atoms): 9 to 96 s each on 8 vCPUs (AMD EPYC)."]}